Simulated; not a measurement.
{"reaction": "BH2(NCO) → BH + HNCO", "what": "Reductive elimination of H–NCO from (isocyanato)borane, in the gas", "ligands": {"NCO": "isocyanato"}, "about": "Each species is calculated as one uncharged molecule in vacuum, in its lowest form found, whatever its form in a real solid, liquid or vapour. Molecules are chosen to fill series, and some have never been made.", "series": ["Reductive elimination of H–NCO from MH2(NCO), in the gas", "Reductive elimination of H–X from BH2X, in the gas"], "method": {"program": "The DFT code, in Gaussian basis sets, with all electrons and scalar relativity (X2C).", "structures": "Shapes, conformers and spins were searched with the learned potential OrbMol-v2. The lowest few of each spin were then relaxed in PBE0-D3(BJ), which also gave the harmonic vibrations. That used x2c-TZVPPall on C and H, and the energies' basis on other atoms.", "energies": "Single points on those structures, each with a search for lower electronic states, in x2c-TZVPPall (quadruple zeta from K on) with added diffuse functions, and with no counterpoise correction. Open shells are unrestricted, and so is a singlet where that lowers it. Each species has the spin that is lowest in ωB97M-V, which is the main method. ωB97M(2) is a double hybrid.", "CCSD(T)": "On restricted Hartree–Fock orbitals, in x2c-TZVPPall, plus MP2's change on going to x2c-QZVPPall with added diffuse functions. Hf to Hg instead have cc-pwCVTZ-PP and cc-pwCVQZ-PP, with core potentials. The valence is correlated, with any shells just under it, and the rest is frozen. It isn't extrapolated to a complete basis.", "thermal_terms": "An ideal gas at 1 bar, of rigid rotors with PBE0-D3(BJ)'s unscaled harmonic vibrations. The entropy of modes under about 100 cm⁻¹ is damped by Grimme's formula. Only one conformer counts, so entropies and free energies of floppy molecules are rough. All the methods share these terms, and the spin–orbit shift.", "charges_and_bond_orders": "Intrinsic charges and spin populations come from the DFT code's own form of intrinsic atomic orbitals, and bond orders are Wiberg–Mayer indices in similar orbitals.", "spin_orbit_coupling": "Only degenerate radicals' first-order lowering is counted, from their PBE0 orbitals, or for a free atom from the DFT code's built-in PBE atom."}, "check_against_measurements": "This reaction counts as unchecked, as the check had too few cases like it. On 16 measured enthalpies of reductive elimination (of H2, CH4, SiH4 or a halogen, mostly from groups 13 and 14), ωB97M-V is off by a mean of 11 kJ/mol (3.7%), and passes the marks that were set beforehand.", "check_of_the_search": "Of 139 random reactions that were searched again, with 2.5 times the effort and other random starts, 0 of 263 species and 2 of 32 saddles came out over 4 kJ/mol lower. The largest fall in a barrier was 41 kJ/mol (13%). The reaction enthalpies moved by a mean of 0.1 kJ/mol (0.04%). That leaves out 1 whose repeat hadn't ended.", "doubts": ["Some of these results are doubtful; see the notes after them."], "products_less_reactants": {"enthalpy_at_298_K_kJ_per_mol": {"ωB97M-V": 458.5, "PBE0-D3(BJ)": 480.9, "r²SCAN-D4": 481.8, "ωB97M(2)": 463.0, "CCSD(T)": 438.3}, "agreement": "The 5 values agree on its sign. They span 44 kJ/mol, or 9% of ωB97M-V's.", "its_parts_kJ_per_mol": {"ωB97M-V electronic energy": 472.2, "spin–orbit shift": 0.0, "PBE0-D3(BJ) zero-point energy": -18.6, "heating to 298 K": 4.9}, "PBE0-D3(BJ)_entropy_at_298_K_J_per_mol_K": 129, "ωB97M-V_Gibbs_energy_at_1_bar_kJ_per_mol": {"298 K": 420, "500 K": 393, "700 K": 365}, "D3(BJ)_dispersion's_part_of_PBE0's_value_kJ_per_mol": 2.8}, "barrier": {"path": "One step, in the reactant's spin, in which a hydrogen moves from the centre to the ligand, which leaves. No other mechanism was searched, and one may be faster.", "no_result": "The learned potential OrbMol-v2 found a saddle point, but neither PBE0-D3(BJ) nor ωB97M-V gave one from it that joins these reactants and products. That doesn't show that there is none."}, "species": [{"species": "BH2(NCO)", "name": "(isocyanato)borane", "formula": "CH2BNO", "spin": "singlet", "starts_relaxed": {"by the learned potential": 24, "by DFT, until clearly higher": 3}, "in_PBE0-D3(BJ)": {"bonds_to_the_centre": [{"ligand": "H", "count": 2, "distances_Å": {"B–H": 1.192}, "bond_order": 0.97, "relaxed_force_constant_N_per_m": 380, "ligand's_intrinsic_charge_e": 0.03}, {"ligand": "NCO", "count": 1, "distances_Å": {"B–N": 1.404}, "bond_order": 1.19, "relaxed_force_constant_N_per_m": 525, "ligand's_intrinsic_charge_e": -0.16}], "angles_degrees": {"H–B–H": [122], "H–B–N": [119]}, "centre's_charge_e": {"intrinsic": 0.12, "Bader": 2.03}, "dipole_moment_D": 1.03, "highest_filled_level_eV": -8.4, "orbital_gap_eV": 6.45, "zero_point_energy_kJ_per_mol": 89.3, "entropy_at_298_K_J_per_mol_K": 281, "strongest_harmonic_infrared_bands_[cm⁻¹,km/mol]": [[1251, 76], [1606, 64], [2420, 1591], [2591, 79], [2683, 118]], "atoms_Å": "B 0.000 0.000 0.000; H 0.288 -1.135 -0.223; H 0.688 0.911 -0.352; O -2.922 1.456 1.767; C -2.050 0.905 1.233; N -1.188 0.269 0.699"}}, {"species": "BH", "name": "boron monohydride", "formula": "HB", "spin": "singlet", "spins_tried": ["singlet", "triplet"], "starts_relaxed": {"by the learned potential": 18, "by DFT, until clearly higher": 2}, "in_PBE0-D3(BJ)": {"bonds_to_the_centre": [{"ligand": "H", "count": 1, "distances_Å": {"B–H": 1.234}, "bond_order": 1.0, "relaxed_force_constant_N_per_m": 301, "ligand's_intrinsic_charge_e": 0.01}], "centre's_charge_e": {"intrinsic": -0.01, "Bader": 0.68}, "dipole_moment_D": 1.41, "highest_filled_level_eV": -6.81, "orbital_gap_eV": 4.51, "zero_point_energy_kJ_per_mol": 14.1, "entropy_at_298_K_J_per_mol_K": 172, "strongest_harmonic_infrared_bands_[cm⁻¹,km/mol]": [[2352, 261]], "atoms_Å": "B 0.000 0.000 0.000; H -0.679 0.553 0.870"}}, {"species": "HNCO", "name": "isocyanic acid", "formula": "CHNO", "smiles": "N=C=O", "spin": "singlet"}], "notes_on_the_results": {"doubts": ["The DFT code warned of BH in r²SCAN-D4 (unstable start), so that method's value is less sure."]}, "run_times": ["search over shapes, conformers and spins, with the learned potential OrbMol-v2, 3 runs (2 to 6 atoms): 12 to 22 s each on 4 vCPUs (AMD EPYC).", "PBE0-D3(BJ) relaxations and vibrations, in the DFT code, 3 runs (2 to 6 atoms): 19 to 72 s each on 4 vCPUs (AMD EPYC).", "single points in four functionals, with PBE0's charges and bond orders, in the DFT code, 3 runs (2 to 6 atoms): 16 to 36 s each on 4 vCPUs (AMD EPYC).", "CCSD(T) in a triple-zeta basis, and MP2 in a quadruple-zeta one, in the DFT code (6 atoms): 14 s on 8 vCPUs (AMD EPYC).", "CCSD(T) in a triple-zeta basis, and MP2 in a quadruple-zeta one, in the DFT code, 2 runs (2 to 4 atoms): 8 s each on 4 vCPUs (AMD EPYC).", "search for the saddle point, with the learned potential OrbMol-v2 (6 atoms): 66 s on 4 vCPUs (AMD EPYC).", "PBE0-D3(BJ) saddle search and vibrations, in the DFT code (6 atoms): 185 s on 4 vCPUs (AMD EPYC).", "ωB97M-V saddle search, relaxations and vibrations, in the DFT code (6 atoms): 236 s on 4 vCPUs (AMD EPYC)."]}